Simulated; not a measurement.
{"material": "bilayer FeI₂", "family": "bilayers of layered halides, oxides and other crystals", "design": {"layer": "FeI2"}, "joint": "bilayer FeI₂", "method": "Two layers in vacuum, at 0 K, with their atoms and lattice relaxed in r²SCAN+rVV10 (PAW, 500 eV, and 700 eV for the lattice). They are also pressed up to 1.2 Å closer and relaxed again, and the lower minimum is kept. Stiffnesses are those between the layers' centres of mass, with each plane of atoms free to move as a whole, and that for shear is the mean of two directions. The parted layers keep the joint's lattice. Where a crystal has two unlike gaps that alternate, only one is calculated. What is given for one layer is the bottom one's, and the top one may differ. A gap under 0.05 eV is given as 0. None is given unless r²SCAN+rVV10's runs agree in each atom's moment and in the direct gap at the zone's centre, and HSE06 keeps the atoms' spins. The starting order of the spins was picked from collinear starts in one layer, in three cells of twice the area, by single points in r²SCAN+rVV10. It needn't be the lowest, or the real crystal's. Another order replaces parallel spins, and a larger cell the layer's own, only if it is over 10 meV lower for each magnetic atom. No other spin state of the atoms, noncollinear order, order between the layers, stacking or charge-density wave is sought. Each of the joint's relaxations and groups of single points begins with the DFT code's search for lower electronic states in that order of spins, and goes on from the state that it finds, as do the band gaps' runs. That state can order the d orbitals and lower the symmetry, and so distort the cell and split the shear modes, which needn't happen in the real bilayer. No other pattern of orbitals is compared, and spin–orbit coupling, which acts on the same orbitals, is left out. The band gaps weren't checked against measurements.", "check_against_measurements": {"summary": "The gap was compared with those of 43 bulk crystals (Crystallography Open Database), 36 of them with halogens outermost. On the 40 that gave a value it was 0.02 Å too wide on average, and 0.11 Å off in a change between two of them, against 1.0 Å for predicting none. Only three had gaps under 2 Å, which came out about 0.16 Å too narrow, and without them the error is 0.09 Å against 0.46. All but one had at most 8 atoms in a layer's cell, as only half of the list does. The comparison leaves out hydroxides, which are unchecked, and five layers with pnictogens outermost that had been compared earlier, one of which was 1.1 Å wider than its bulk crystal. The stiffnesses were compared with 13 crystals' each, nearly all from a bulk crystal's elastic constants or vibrations, which needn't be a bilayer's. A change in the shear stiffness was off by a factor of 2.3, against 2.7 for predicting none, and one in the normal stiffness by a factor of 2.6, which is no better than predicting none. Without that same pnictogen the factors are 1.5 and 1.9. The work of separation is unchecked.", "properties": {"gap between the layers": {"bar": "met", "least_change_taken_as_resolved": "0.35 Å"}}, "failed": {"normal stiffness": "an error in a change of 0.96 in the logarithm, against a bar of 0.25 and 0.88 for predicting no change"}}, "caution": "Some of these results are doubtful; see the notes after them.", "start": "The layers began as they lie in a crystal whose cell was measured, of space group 164 (the Crystallography Open Database's entry 9009103; Wyckoff, Crystal Structures, volume 1, 1963). Their gap began at 3.38 Å. Once relaxed, they were pressed 1.2 Å closer and relaxed again, which led to the same energy, within 0.002 J/m².", "spins": "The spins began parallel. In one layer as it began, parallel spins gave a lower energy than none, in r²SCAN+rVV10. The cell's moment is 8.00 μB.", "k_mesh": [15, 15], "values": {"normal_stiffness_GPa_per_nm": 37.3, "breathing_mode_per_cm": 23.9, "breathing_mode_share_of_rigid_motion": 1.0, "shear_stiffness_GPa_per_nm": 9.4, "shear_modes_per_cm": [11.6, 12.4], "gap_between_outermost_nuclei_angstrom": 3.549, "nearest_atoms": "I–I", "nearest_distance_angstrom": 4.23, "work_of_separation_J_per_m2": 0.215, "rigid_pull_angstrom_and_J_per_m2": [[-0.3655, 0.0376], [-0.1855, 0.0081], [-0.0055, 0.0], [0.1745, 0.0051], [0.3545, 0.0177], [0.5345, 0.034], [0.7145, 0.0516], [0.8945, 0.0691], [1.0745, 0.0854]], "one_layer_as_it_lies_in_the_joint": {"method": "HSE06 without spin–orbit coupling", "band_gap_eV": 2.43}, "bilayer": {"method": "HSE06 without spin–orbit coupling", "band_gap_eV": 2.41}}, "structure_before_relaxing": {"lattice_angstrom": [[4.04, 0.0, 0.0], [-2.02, 3.4987, 0.0], [0.0, 0.0, 25.92]], "symbols": ["Fe", "I", "I", "Fe", "I", "I"], "positions_angstrom": [[0.0, 0.0, 9.585], [2.02, 1.166, 7.897], [0.0, 2.332, 11.272], [0.0, 0.0, 16.335], [2.02, 1.166, 14.647], [0.0, 2.332, 18.022]], "layer": [0, 0, 0, 1, 1, 1]}, "structure": {"lattice_angstrom": [[4.002, 0.0486, 0.0], [-1.9589, 3.4901, 0.0], [0.0, 0.0, 25.92]], "symbols": ["Fe", "I", "I", "Fe", "I", "I"], "positions_angstrom": [[0.006, -0.003, 9.578], [2.03, 1.189, 7.965], [0.027, 2.341, 11.188], [-0.006, 0.004, 16.348], [2.014, 1.194, 14.737], [0.015, 2.353, 17.96]], "layer": [0, 0, 0, 1, 1, 1]}, "notes_on_the_results": {"warnings": ["The band gaps are those of this static order of the spins, and the bilayer's can depend strongly on the order between its layers. r²SCAN and HSE06 can give ordered moments, and with them a gap, to a crystal that is really a metal."]}, "run_times": ["r²SCAN+rVV10 single points (3 atoms): 7 s on 4 vCPUs (AMD EPYC).", "r²SCAN+rVV10 single points (3 atoms): 13 s on 16 vCPUs (Intel Xeon).", "r²SCAN+rVV10 relaxation of the lattice in the DFT code, with a search for lower states, 3 runs (6 atoms): 368 to 4,575 s each on 8 vCPUs (AMD EPYC, Intel Xeon).", "r²SCAN+rVV10 relaxation, with a search for lower states, 3 runs (3 to 6 atoms): 190 to 846 s each on 8 vCPUs (AMD EPYC, Intel Xeon).", "r²SCAN+rVV10 single points, with a search for lower states, 13 runs (6 atoms): 561 to 2,734 s each on 8 vCPUs (AMD EPYC, Intel Xeon).", "r²SCAN+rVV10 and HSE06 band edges, 2 runs (3 to 6 atoms): 240 to 944 s each on 16 vCPUs (Intel Xeon)."]}